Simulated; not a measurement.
{"formula": "Y2O2Te", "space_group": "I4/mmm", "property": "electric field gradients and quadrupole couplings", "method": {"name": "r²SCAN", "program": "dft", "known_error": "In our tests on 74 crystals, 83 quadrupole couplings of various elements lay typically 10% from the measured ones, and within 25% four times in five, though small ones can be far off."}, "notes": ["The gradients are for atoms at rest. Vzz is the tensor's principal value of largest size. A coupling is the size of eQVzz/h, for the isotope's tabulated quadrupole moment Q (Stone, IAEA, INDC(NDS)-0833, 2021).", "Spin–orbit coupling is left out, which can move the gradients at and beside Te. In our tests it moved some heavy elements' by next to nothing, and Bi's in Bi₂Se₃ by over half.", "The remaining notes are on the crystal's structure and ground state.", "The gap in r²SCAN is typically 20 to 30% too narrow, by our tests."], "structure": {"cell": {"a": 3.924, "c": 12.464}, "sites": [["Y", "4e", 0, 0, 0.3367], ["O", "4d", 0, 0.5, 0.25], ["Te", "2a", 0, 0, 0]], "relaxed_in": "r²SCAN", "starting_structure": "a calculated one from the Materials Project"}, "values": {"sites": {"Y": {"Vzz_1e21_V_per_m2": 7.83, "asymmetry": 0.0}, "O": {"Vzz_1e21_V_per_m2": 0.83, "asymmetry": 0.0, "Vzz_axis": "along c", "isotope": "17O", "quadrupole_coupling_size_MHz": 0.514, "highest_NQR_line_MHz": 0.154}, "Te": {"Vzz_1e21_V_per_m2": -2.65, "asymmetry": 0.0}}}, "ground_state": {"method": "r²SCAN", "program": "dft", "energy_above_hull_meV_per_atom": 0, "magnetic_order": "none"}, "notes_on_the_results": {"notes": ["By Löwdin's projections, O's p orbital along the axis of Vzz holds 1.67 electrons, and the two across it 1.66 each on average. These counts move charge from anions to cations, so they compare only between sites with like neighbours, and to about 0.03 electron. In our tests an imbalance of under 0.2 electron followed the gradient poorly."]}, "run_times": {"this_property": ["r²SCAN single point with electric field gradients (5 atoms, 400 k-points): 5 s on 4 vCPUs (AMD EPYC).", "r²SCAN single point (5 atoms, 400 k-points): 5 s on 4 vCPUs (AMD EPYC).", "Together these used 40 vCPU-seconds."]}}